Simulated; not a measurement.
{"formula": "CoGaRhO4", "space_group": "P4_122", "property": "band gap and magnetic moments under pressure", "method": {"name": "r²SCAN+U (U = 2.3 eV on Co), from cells of slightly less and more volume with the shape and atoms relaxed, at 0 K", "program": "dft", "known_error": "In our tests of r²SCAN on nine mostly stiff crystals without moments, the gap's dE/d ln V was on average 1.0 eV from the measured one and its dE/dP 7 meV per GPa, though a soft crystal's error per GPa can be many times that, and those tests say nothing of a magnet's slopes."}, "notes": ["The remaining notes are on the crystal's structure and ground state.", "In our tests on oxides, the gap in r²SCAN with a U missed measured ones by 0.5 eV on average, and was about as often too wide as too narrow.", "r²SCAN+U can choose the wrong magnetic order, or give one to a crystal that really has none."], "values": {"gap_slope_with_pressure_meV_per_GPa": 6.5, "gap_slope_with_log_volume_eV": -1.29, "least_direct_gap_slope_with_log_volume_eV": -1.75, "log_moment_slope_with_log_volume": 0.06, "hydrostatic_bulk_modulus_GPa": 198}, "structure": {"cell": {"a": 5.971, "c": 8.431}, "sites": [["Co", "4c", 0.2536, 0.2536, 0.375], ["Ga", "4a", 0, 0.2431, 0], ["Rh", "4b", 0.5, 0.2429, 0], ["O", "8d", 0.0161, 0.2428, 0.7636], ["O", "8d", 0.2432, 0.4702, 0.9917]], "relaxed_in": "r²SCAN+U (U = 2.3 eV on Co)", "starting_structure": "a calculated one from the Open Quantum Materials Database"}, "ground_state": {"method": "r²SCAN+U", "program": "dft", "energy_above_hull_meV_per_atom": 0, "band_gap_eV": 1.98, "magnetic_order": "antiferromagnetic"}, "notes_on_the_results": {"notes": ["With 2% less and more volume (steps of 0.02 in ln V), and the shape and atoms relaxed, in the same magnetic order, the pressure changes by +4.14 and −3.79 GPa, which is a bulk modulus of 198 GPa. Each 1% of volume changes a by 0.33% and c by 0.34%.", "The r²SCAN+U gap changes by +26 meV when squeezed and by −26 meV when stretched, so dE/d ln V is −1.29 eV and dE/dP is 6.5 meV per GPa.", "The least direct gap changes by +35 meV when squeezed and by −35 meV when stretched, so its dE/d ln V is −1.75 eV and its dE/dP is 8.8 meV per GPa.", "The integral of the spin density's size, which is 0.42 μB per atom, changes by −0.13% when squeezed and by +0.12% when stretched, so d ln m/d ln V is 0.06."]}, "run_times": {"this_property": ["r²SCAN+U relaxation in a fixed cell, 5 runs (28 atoms, 150 k-points, spin-polarised): from 45 s (2 steps) to 2.5 min (5 steps) on 16 vCPUs, summing to 8.0 min.", "r²SCAN+U single point with band energies, 3 runs (28 atoms, 150 k-points, bands at 23 k-points, spin-polarised): 39 to 44 s each on 16 vCPUs (AMD EPYC), summing to 2.0 min.", "Together these used 2.7 vCPU-hours."]}}